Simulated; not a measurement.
{"formula": "YCuBi2", "space_group": "P4/nmm", "property": "relaxed structure and formation energy", "method": {"name": "r²SCAN+rVV10", "program": "dft"}, "notes": ["A learned potential took the relaxation's first steps, and DFT finished it. No distortion of lower symmetry was looked for, except any that an order of spins or orbitals brings, so the crystal may be unstable against one.", "The values with spin–orbit coupling rest on a further run, with no atom moved. All the others leave it out. In our tests on four compounds of Pb, formation energies lay 0.12 eV per atom below measured enthalpies on average without the coupling, and 0.03 below with it.", "The hull is built from a list of measured and predicted phases of these elements, in the same method. Most of those were relaxed by a learned potential and then loosely by DFT, which in a few left the potential's cell as it was.", "In our tests the cohesive energies of 22 transition metals missed by 0.4 eV per atom on average, and a compound carries its elements' errors in proportion.", "Without spin–orbit coupling, which lowers free atoms of Tl, Pb, Bi and Po, the cohesive energy is too high.", "A label such as Bi1 counts that element's sites, in the structure's order.", "The formation energy is relative to hcp Y (ferromagnetic in r²SCAN+rVV10, unlike the real metal; the moments lower that metal by about 40 meV per Y atom), fcc Cu and rhombohedral Bi.", "Our list of phases has no other structure of this formula, so none was compared."], "structure": {"origin_choice": 2, "cell": {"a": 4.482, "c": 9.66}, "sites": [["Y", "2c", 0.25, 0.25, 0.2387], ["Cu", "2a", 0.75, 0.25, 0], ["Bi", "2b", 0.75, 0.25, 0.5], ["Bi", "2c", 0.25, 0.25, 0.8371]], "relaxed_in": "r²SCAN+rVV10", "before_relaxation": {"source": "a calculated one from the Open Quantum Materials Database", "space_group": "P4/nmm", "origin_choice": 2, "cell": {"a": 4.546, "c": 9.699}, "sites": [["Y", "2c", 0.25, 0.25, 0.2374], ["Cu", "2a", 0.75, 0.25, 0], ["Bi", "2b", 0.75, 0.25, 0.5], ["Bi", "2c", 0.25, 0.25, 0.8337]]}}, "values": {"formation_energy_eV_per_atom": -0.493, "energy_above_hull_meV_per_atom": 77, "cohesive_energy_eV_per_atom": 3.89, "band_gap_eV": 0.0, "states_at_fermi_level_per_eV_per_atom": null, "unenhanced_sommerfeld_coefficient_mJ_per_K2_per_mol_of_atoms": null, "density_g_per_cm3": 9.76, "volume_Å3_per_atom": 24.26, "magnetic_order": "none", "formation_energy_with_spin_orbit_eV_per_atom": -0.468, "band_gap_with_spin_orbit_eV": 0.0, "states_at_fermi_level_with_spin_orbit_per_eV_per_atom": null, "dimensions_of_bonding": 3, "is_polar": false, "nearest_neighbours_Å": {"Cu–Bi": 2.74, "Bi–Bi": 3.17, "Y–Cu": 3.22}, "neighbours": {"Y": "4 Cu at 3.22 Å and 8 Bi (4 at 3.25 and 4 at 3.38 Å) [1 more Bi at 3.88 Å]", "Cu": "4 Bi at 2.74 Å, 4 Cu at 3.17 Å and 4 Y at 3.22 Å", "Bi1": "4 Bi at 3.17 Å and 4 Y at 3.38 Å", "Bi2": "4 Cu at 2.74 Å and 4 Y at 3.25 Å [1 more Y at 3.88 Å]"}, "lowest_mixture_of_other_formulas": [{"formula": "YBi", "space_group": "Fm-3m", "share_of_atoms": 0.5, "formation_energy_eV_per_atom": -1.141, "structure_is_from": "the Materials Project"}, {"formula": "Bi", "share_of_atoms": 0.25}, {"formula": "Cu", "share_of_atoms": 0.25}], "energy_above_that_mixture_meV_per_atom": 77}, "notes_on_the_results": {"notes": ["The relaxed crystal is itself among the listed phases, one built by analogy with a form of YCuSb₂.", "No lower state came from starting with parallel spins.", "Its electrons could fill whole bands, but these overlap the next by at least 1.36 eV.", "No value is given for the states at the Fermi level or the Sommerfeld coefficient, since the k-mesh may be too coarse for them."], "on_the_method": {"known_error": "On compounds with a large volume per atom in our tests, it missed measured formation enthalpies by 0.06 eV per atom and volumes by 1.7% on average. Its competing phases and elements may have used any of our builds. Put on one zero, their energies agreed within 0.13 meV per atom in nine of ten, but about one magnetic run in fifty ended in another state."}}, "run_times": {"relaxation_and_ground_state": ["The learned potential PET-MAD, first guess at the structure, which DFT may not use (8 atoms): 10 s on 4 vCPUs (AMD EPYC).", "r²SCAN+rVV10 single point, 5 runs (8 atoms): from 9 s (192 k-points, light settings) to 21 s (486 k-points) on 4 vCPUs (Intel Xeon), summing to 74 s.", "r²SCAN+rVV10 relaxation (8 atoms, 192 k-points, 5 steps): 9 s on 16 vCPUs (AMD EPYC).", "r²SCAN+rVV10 single point with band energies (8 atoms, 216 k-points, bands at 126 k-points): 7 s on 16 vCPUs (AMD EPYC).", "r²SCAN+rVV10 single point with density of states (8 atoms, 147 k-points, 1,176-point k-mesh for the density of states): 8 s on 16 vCPUs (AMD EPYC).", "r²SCAN+rVV10+SOC single point with density of states (8 atoms, 147 k-points, 1,176-point k-mesh for the density of states): 18 s on 16 vCPUs (AMD EPYC).", "Together these used 17 vCPU-minutes."]}}